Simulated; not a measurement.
{"formula": "Ba2Cu3O4Cl2", "space_group": "I4/mmm", "property": "the elastic constants, and the bulk, shear and Young's moduli, in HSE06+D3", "method": {"name": "small strains in HSE06, starting from the crystal as relaxed in HSE06+D3", "program": "dft", "run_in": "HSE06+D3", "as_run": ["The DFT code strained the relaxed crystal in HSE06+D3. Its stresses aren't corrected for its coarse k-mesh, since we make no such correction for a magnetic insulator."], "by_quantity": ["bulk modulus: HSE06+D3, Hill's mean"], "in_general": "The crystal is relaxed in HSE06, with D3 dispersion if its ground state is in HSE06+D3 or has layers, chains or molecules, and strained slightly along each independent direction, in its magnetic order. Each cell's atoms are relaxed on a coarse k-mesh, and r²SCAN's change of stress on a fine one corrects for that, except in magnetic, correlated or nearly gapless insulators. The moduli are Hill's means at 0 K. The DFT code relaxes the crystal and each strained cell's atoms, and gives the stresses. Our own scripts combine them and fit the constants."}, "notes": ["The DFT code strained the relaxed crystal in HSE06+D3. Its stresses aren't corrected for its coarse k-mesh, since we make no such correction for a magnetic insulator."], "caution": "Some of these results are doubtful; see the notes after them.", "values": {"bulk_modulus_in_HSE06+D3_in_GPa": 60, "shear_modulus_in_HSE06+D3_in_GPa": 29, "Young's_modulus_in_HSE06+D3_in_GPa": 74}, "structure": {"cell": {"a": 5.495, "c": 13.351}, "sites": [["Ba", "4e", 0, 0, 0.3593], ["Cu", "2a", 0, 0, 0], ["Cu", "4c", 0, 0.5, 0], ["O", "8h", 0.2476, 0.2476, 0], ["Cl", "4d", 0, 0.5, 0.25]], "relaxed_in": "HSE06+D3", "starting_structure": "a measured one from the Crystallography Open Database"}, "notes_on_the_results": {"notes": ["Elastic constants in GPa (atoms relaxed under strains of about 1%, x along a and y in the plane of a and b, averaged over magnetic domains): C₁₁ = 208, C₁₂ = 77.3, C₁₃ = 32.8, C₃₃ = 38.2, C₄₄ = 15.9, C₆₆ = 40.0.", "A polycrystal, by Hill's mean: bulk modulus 60.1 GPa, shear modulus 28.8 GPa, Young's modulus 74.4 GPa, Poisson's ratio 0.29. The crystal is so anisotropic that the mean is only a rough guide, since Reuss's and Voigt's bounds put the bulk modulus between 37.9 and 82.2 GPa and the shear modulus between 22.4 and 35.1 GPa."]}, "run_times": {"this_calculation": ["HSE06+D3 relaxation in a fixed cell for the elastic constants, 7 runs (11 atoms, 75 k-points, spin-polarised): from 37 s (2 steps) to 1.9 min (4 steps) on 16 vCPUs (AMD EPYC), summing to 8.8 min."]}}